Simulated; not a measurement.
{"formula": "Bi2MgPdO6", "space_group": "P2_1/c", "property": "dielectric response", "method": {"name": "r²SCAN perturbation theory, at 0 K", "program": "dft", "known_error": "In our tests of r²SCAN on salts of Pb or Bi, without spin–orbit coupling, the static permittivity was typically 17% from the measured one and up to 68% (12 crystals), and no electronic permittivity under 10 was compared with a measurement."}, "notes": ["The indices and the reflectance, at normal incidence, hold well below the gap and above the vibrations, and the polarisability is by Clausius and Mossotti's relation. A single permittivity is a mean over directions, and the single index and the reflectance follow from the mean electronic permittivity. The principal indices are listed lowest first, and the birefringence is their spread.", "Tensors have x along a and y in the plane of a and b, and a Born tensor is that of the atom at its site's listed position, with a row for each direction of the field. An element's sites are numbered in the structure's order.", "The listed frequencies are harmonic, at Γ and transverse, with each degenerate set given once. Stability away from Γ wasn't calculated.", "The remaining notes are on the crystal's structure and ground state.", "In our tests on compounds of Rh, Ir, Pd, Pt or Au with oxygen or a halogen, the gap in r²SCAN was typically 30 to 50% narrower than HSE06's, which may itself be too wide."], "caution": "Some of these results are doubtful; see the notes after them.", "values": {"static_permittivity": 32.4, "electronic_permittivity": 7.57, "ionic_permittivity": 24.9, "refractive_index": 2.75, "principal_refractive_indices": [2.605, 2.682, 2.957], "birefringence": 0.352, "reflectance_below_the_gap": 0.218, "electronic_polarisability_Å3_per_formula_unit": 20.3, "static_permittivity_tensor": [[35.8, 0, -4.2], [0, 30.2, 0], [-4.2, 0, 31.2]], "electronic_permittivity_tensor": [[8.75, 0, -0.02], [0, 6.79, 0], [-0.02, 0, 7.19]], "born_charges_e": [{"site": "Bi", "mean": 4.85, "tensor": [[5.25, -0.45, -0.37], [-0.18, 4.58, 0.06], [-0.25, 0.44, 4.71]]}, {"site": "Mg", "mean": 2.63, "tensor": [[2.35, -0.41, 0.47], [0.37, 2.94, 0.37], [-0.38, 0.18, 2.59]]}, {"site": "Pd", "mean": 2.44, "tensor": [[2.96, -0.33, 0.19], [-0.98, 1.89, -0.69], [-0.32, 0.19, 2.48]]}, {"site": "O1", "mean": -2.42, "tensor": [[-2.6, -0.69, -0.44], [-0.82, -2.29, 0.52], [0.03, 0.54, -2.38]]}, {"site": "O2", "mean": -2.48, "tensor": [[-2.68, 0.22, -0.16], [-0.15, -1.99, 0.09], [-0.14, 0.09, -2.78]]}, {"site": "O3", "mean": -2.48, "tensor": [[-2.63, 0.14, 0.63], [-0.05, -2.72, 0.08], [0.7, 0.38, -2.08]]}], "infrared_active_frequencies_cm-1": [65, 84, 100, 123, 123, 136, 166, 168, 205, 266, 274, 281, 287, 306, 312, 321, 323, 338, 348, 350, 365, 373, 377, 399, 409, 450, 461, 517, 520, 544, 551, 572, 590], "permittivity_that_each_adds": [0.04, 0.11, 0.8, 5.59, 4.78, 6.56, 0.51, 0.05, 0.01, 0.19, 0.33, 0.05, 0.85, 0.09, 0.03, 1.19, 0.56, 0.22, 0.48, 0.02, 0.03, 0.33, 0.51, 0.02, 0.38, 0.01, 0.15, 0.19, 0.19, 0.32, 0.11, 0.13, 0.02], "other_optical_frequencies_cm-1": [73, 76, 95, 112, 115, 139, 216, 259, 263, 271, 286, 299, 309, 335, 353, 355, 399, 469, 529, 529, 547, 570, 604, 606], "highest_polar_longitudinal_frequency_cm-1": 619}, "structure": {"cell": {"a": 5.467, "b": 5.778, "c": 9.489, "beta": 124.11}, "sites": [["Bi", "4e", 0.2367, 0.0657, 0.7298], ["Mg", "2a", 0, 0, 0], ["Pd", "2d", 0.5, 0, 0.5], ["O", "4e", 0.1633, 0.0389, 0.2562], ["O", "4e", 0.2103, 0.6817, 0.0243], ["O", "4e", 0.3505, 0.223, 0.0604]], "relaxed_in": "r²SCAN", "starting_structure": "a calculated one from the Alexandria database"}, "ground_state": {"method": "r²SCAN", "program": "dft", "energy_above_hull_meV_per_atom": 23, "magnetic_order": "none"}, "notes_on_the_results": {"notes": ["The k-mesh may be coarse for the vibrations. It wasn't refined further, since a small error in their forces would change the static permittivity by under 4%.", "The least direct gap is only 1.33 eV in r²SCAN, whose gaps are usually too narrow, and spin–orbit coupling is left out, so the electronic permittivity and the figures that follow from it may be far off.", "Of the 24.9 that the ions add to the mean permittivity, 6.56 comes from the vibration at 136 cm⁻¹ (kinetic energy 33% Bi, 32% O and 29% Pd), 5.59 from that at 123 cm⁻¹ (41% Pd, 29% Bi and 28% O) and 4.78 from that at 123 cm⁻¹ (34% Pd, 30% Bi and 30% O). The lowest vibration that adds 0.1 or more is at 84 cm⁻¹ (81% Bi and 11% Pd), and adds 0.11. The polar vibrations' mean frequency, weighted by what each adds and taken over inverse squares, is 143 cm⁻¹.", "The lowest optical vibration's kinetic energy is 96% Bi, and the highest one's 100% O.", "The structure's symmetry forbids piezoelectricity."]}, "run_times": {"this_property": ["r²SCAN DFPT Γ-point phonons, permittivity and Born charges with their ground state (20 atoms, 96 k-points, further k-points of its own for the field's response): 1.7 min on 16 vCPUs (AMD EPYC)."]}}